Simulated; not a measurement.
{"formula": "ScZr4", "space_group": "I4/m", "property": "optical response and colour of a metal", "method": {"name": "r²SCAN", "program": "dft", "known_error": "In our tests on 21 metals, its reflectance near 633 nm missed the measured one by 4 percentage points in the median, but by 19 to 28 in copper, TiN and AuAl₂, and in an earlier test by 38 in VN."}, "notes": ["The spectrum is that of independent particles, without local fields or spin–orbit coupling. The free electrons' damping isn't calculated, but taken as 0.1 eV. The transitions between bands are smeared by 0.1 eV, and their lifetimes, which would smooth peaks and dips, are left out.", "A reflectance is a flat surface's at normal incidence, and the colour is that of its mirror reflection in daylight. They and ε are means over polarisations. The film is free-standing and has that mean ε, and the sunlight is AM1.5G. The sphere is far smaller than the wavelength, and a value for a range is a mean over photon energy.", "The lowest plasmon is taken as the first energy at which ε₁ rises through zero with an ε₂ under 2, or under 5 if that zero is sharp. The strongest peak of energy loss can lie far higher."], "values": {"unscreened_plasma_energy_of_free_electrons_eV": 4.22, "polarisation_of_plasmon_and_onset": "none, as they are those of the mean ε", "lowest_plasmon_eV": 7.65, "interband_onset_eV": null, "reflectance_percent": {"450 nm": 51, "550 nm": 53, "633 nm": 57, "650 nm": 58}, "permittivity_at_633_nm": {"ε1": -4.9, "ε2": 17}, "interband_ε2": {"0.5 eV": 81, "0.75 eV": 46, "1 eV": 40, "1.25 eV": 30, "1.5 eV": 24, "2 eV": 17, "3 eV": 15, "5 eV": 6.0}, "plasmonic_quality_−ε1/ε2_at_633_nm": 0.29, "colour_CIELAB": {"L*": 78, "a*": 2, "b*": 2, "C*": 3}, "sunlight_absorbed_by_an_opaque_piece_percent": 37, "daylight_through_a_10_nm_film_percent": 27, "width_of_hyperbolic_range_eV": 0.0, "absorption_of_a_small_sphere_in_water_um2_per_um3": {"400 to 700 nm": 16, "700 to 1350 nm": 4.9}, "mean_interband_ε2_from_800_to_2500_nm": 40}, "structure": {"cell": {"a": 7.202, "c": 4.509}, "sites": [["Sc", "2a", 0, 0, 0], ["Zr", "8h", 0.1999, 0.4001, 0]], "relaxed_in": "r²SCAN", "starting_structure": "a calculated one from the Alexandria database"}, "ground_state": {"method": "r²SCAN", "program": "dft", "energy_above_hull_meV_per_atom": 82, "magnetic_order": "none"}, "notes_on_the_results": {"notes": ["The free electrons' plasma energy is 4.22 eV (4.2 across c and 4.3 along c). With the transitions between bands, the lowest plasmon lies at 7.65 eV, where the mean ε₁ rises through zero and ε₂, with the free electrons' part, is 1.3. By axis, the lowest plasmons are: 7.64 eV across c and 7.67 eV along c.", "The mean ε₂ of the transitions between bands is already over 1 at 0.3 eV, the lowest energy that is looked at, so no onset is given. A clear window, in which it stays under 1 just above the plasmon, is looked for only where the plasmon lies under 5 eV.", "At 633 nm, depending on the polarisation, it reflects 58% across c and 56% along c, a contrast of 2 points.", "The absorption of a small sphere of it in water has no strong, clear peak between 0.5 and 5 eV, but rises to 80 μm² per μm³ by 5 eV. The sphere's plasmon needs ε₁ near −3.5 and a small ε₂.", "The remaining notes are on the crystal's structure and ground state.", "Another structure of this formula, one from Alexandria in space group Imma, lies 31 meV per atom below the crystal."]}, "run_times": {"this_property": ["r²SCAN single point with independent-particle optics (5 atoms, 500 k-points, 250-point k-mesh for the optics, 91 bands, k·p interpolation between the k-points): 82 s on 4 vCPUs (Intel Xeon)."]}}